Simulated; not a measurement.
{"formula": "Y3MgRuIr2Zn2", "space_group": "Amm2", "property": "Mössbauer parameters", "of": {"nucleus": "99Ru"}, "method": {"name": "r²SCAN", "program": "dft", "known_error": "In our tests its isomer shifts missed 11 measured ones by 0.06 mm/s on average, of a range of 1.9."}, "notes": ["The parameters are for atoms at rest. Velocities are for the γ ray of 89.4 keV. The coupling is eQVzz, for the excited level's tabulated quadrupole moment Q of +231 mb (Stone, IAEA, INDC(NDS)-0833, 2021).", "The hyperfine field rests on the calculated magnetic order, leaves out its orbital and dipolar parts, which can be as large, and isn't given as a value. In our tests on two oxides, with parallel spins, it was 0.9 and 2.9 times the measured one.", "The isomer shift is against Ru metal, from the density at the nucleus by a straight line that is fitted to the measured shifts of 11 sites. Four of those are complex ions, which we calculated in salts of our own choice. We haven't compared this nucleus's calculated couplings with measured ones.", "Spin–orbit coupling is left out, which can move the gradients at and beside Ir. In our tests it moved some heavy elements' by next to nothing, and Bi's in Bi₂Se₃ by over half.", "The gradients are those of the magnetic state, whose order, uneven filling of the orbitals or slight distortion can give a site a gradient or an asymmetry that the structure's symmetry forbids."], "caution": "The crystal's structure or ground state is in some doubt; see the notes after the results.", "values": {"sites": {"Ru": {"isomer_shift_mm_per_s": -0.21, "quadrupole_coupling_mm_per_s": -0.32, "Vzz_1e21_V_per_m2": -4.17, "asymmetry": 0.42, "Vzz_axis": "along b", "contact_hyperfine_field_T": null}}}, "structure": {"cell": {"a": 3.899, "b": 12.443, "c": 7.163}, "sites": [["Y", "2a", 0, 0, 0], ["Y", "4d", 0, 0.2087, 0.3997], ["Mg", "2b", 0.5, 0, 0.3594], ["Ru", "2a", 0, 0, 0.617], ["Ir", "4e", 0.5, 0.1673, 0.1042], ["Zn", "4e", 0.5, 0.1247, 0.7229]], "relaxed_in": "r²SCAN", "starting_structure": "a calculated one from the Open Quantum Materials Database"}, "ground_state": {"method": "r²SCAN", "program": "dft", "energy_above_hull_meV_per_atom": 37, "magnetic_order": "antiferromagnetic", "kind_of_order_is_decided_in_this_method": false}, "notes_on_the_results": {"notes": ["At Ru the calculation gives a contact hyperfine field of size 14.3 T.", "By Löwdin's projections, Ru's d orbitals hold 8.05 electrons, and dxy + dx²−y² − (dxz + dyz)/2 − dz² is −0.01, with z along the axis of Vzz. These counts move charge from anions to cations, so they compare only between sites with like neighbours, and to about 0.03 electron. A positive imbalance makes Vzz more positive, but uneven p orbitals, which aren't counted, often outweigh it.", "The remaining notes are on the crystal's structure and ground state.", "The magnetic order is undecided, since the lowest states are too close to rank with confidence. DFT often gives a metal weak moments that the real one lacks, so this one's may not be real."]}, "run_times": {"this_property": ["r²SCAN single point with electric field gradients, 2 runs (18 atoms, spin-polarised): 1.9 min (270 k-points) and 2.8 min (546 k-points) on 16 vCPUs (AMD EPYC).", "r²SCAN single point (18 atoms, 264 k-points, spin-polarised): 2.3 min on 16 vCPUs (AMD EPYC).", "Together these used 1.9 vCPU-hours."]}}